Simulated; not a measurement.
{"formula": "KCu3F8", "space_group": "C2/m", "property": "Bader charges", "method": {"name": "r²SCAN, with Bader's analysis of the density", "program": "our DFT code", "known_error": "In our tests on over 100 crystals, our DFT code's and VASP's mean charges of an element differed by 0.01 e in the median, and by about 0.3 e at most, in perchlorates, where our DFT code's match a calculation with all the electrons."}, "notes": ["Sites are numbered by element in the order of the structure's list, and are given only where an element's atoms differ by 0.05 e or more.", "A Bader charge is not an oxidation state: in a salt it's usually smaller, and in an alloy it also counts how the atoms share the space.", "Our own script averages the atoms' charges, and gives any maximum of the density on a bond between two like atoms of a non-metal or metalloid to those atoms.", "The remaining notes are on the crystal's structure and ground state.", "r²SCAN can choose the wrong magnetic order, or give one to a crystal that really has none."], "caution": "The crystal's structure or ground state is in some doubt; see the notes after the results.", "values": {"mean_charges_e": {"K": 0.9, "Cu": 1.54, "F": -0.69}, "charges_of_unlike_sites_e": {"Cu1": 1.73, "Cu2": 1.45}, "mean_basin_volumes_Å3": {"K": 17.0, "Cu": 9.0, "F": 13.2}}, "structure": {"cell": {"a": 8.902, "b": 6.819, "c": 4.965, "beta": 95.61}, "sites": [["K", "2a", 0, 0, 0], ["Cu", "2b", 0, 0.5, 0], ["Cu", "4f", 0.25, 0.25, 0.5], ["F", "4i", 0.1632, 0, 0.5783], ["F", "4i", 0.3245, 0, 0.1791], ["F", "8j", 0.0837, 0.3062, 0.2507]], "relaxed_in": "r²SCAN", "starting_structure": "a calculated one from the Alexandria database"}, "ground_state": {"method": "r²SCAN", "program": "our DFT code", "energy_above_hull_meV_per_atom": 27, "magnetic_order": "antiferromagnetic"}, "notes_on_the_results": {"notes": ["The remaining notes are on the crystal's structure and ground state.", "Without a U, the gap in r²SCAN of a compound with moments on an open d shell can be several times too narrow."]}, "run_times": {"this_property": ["Our DFT code, r²SCAN single point with Bader charges (24 atoms, 144 k-points, spin-polarised): 82 s on 16 vCPUs (Intel Xeon)."]}}